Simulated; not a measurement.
{"formula": "Sr2Pt4GaGe3", "space_group": "P-4m2", "property": "plasma frequency and Fermi velocity", "method": {"name": "r²SCAN", "program": "The DFT code and BoltzTraP2 26.3.1", "known_error": "In our tests on 28 metals, its plasma frequencies missed the measured ones by 13% in the median and were mostly too high, most of all in the magnets Fe and FeSn, at 1.7 and 2.6 times the measured."}, "notes": ["BoltzTraP2 interpolated the bands from 660 irreducible k-points. The sums over the Fermi surface are at 300 K, without spin–orbit coupling. The plasma frequency is Drude's, unscreened. All electrons are taken to have one mean free path λ, which isn't calculated. Correlations that make electrons heavier are left out."], "structure": {"cell": {"a": 4.402, "c": 10.152}, "sites": [["Sr", "2g", 0, 0.5, 0.2519], ["Pt", "1a", 0, 0, 0], ["Pt", "1b", 0.5, 0.5, 0], ["Pt", "2g", 0, 0.5, 0.6266], ["Ga", "1c", 0.5, 0.5, 0.5], ["Ge", "1d", 0, 0, 0.5], ["Ge", "2g", 0, 0.5, 0.8744]], "relaxed_in": "r²SCAN", "starting_structure": "a calculated one from the Alexandria database"}, "values": {"plasma_frequency_eV": 4.56, "rms_fermi_velocity_1e5_m_per_s": 5.62, "resistivity_times_mean_free_path_1e-16_ohm_m2": 13.8, "lowest_plasma_frequency_eV": 3.12, "highest_plasma_frequency_eV": 5.13, "resistivity_times_mean_free_path_along_best_axis_1e-16_ohm_m2": 10.7, "resistivity_times_mean_free_path_along_worst_axis_1e-16_ohm_m2": 33.4}, "ground_state": {"method": "r²SCAN", "program": "dft", "energy_above_hull_meV_per_atom": 1, "magnetic_order": "none"}, "notes_on_the_results": {"notes": ["The plasma frequency is 5.13 eV in the ab plane and 3.12 along c, with a root mean square of 4.56. On their own k-mesh, these sums have 0.50 states per eV and atom at the Fermi level.", "The resistivity times λ is 10.7 × 10⁻¹⁶ Ω m² in the ab plane and 33.4 along c, with a harmonic mean of 13.8."]}, "run_times": {"this_property": ["r²SCAN single point with band energies (10 atoms, 256 k-points, bands at 50 k-points): 33 s on 4 vCPUs (AMD EPYC).", "r²SCAN single point with band energies, 6 runs (10 atoms, 256 k-points): from 15 s (bands at 115 k-points) to 37 s (bands at 320 k-points) on 16 vCPUs (AMD EPYC), summing to 2.9 min.", "BoltzTraP2, band interpolation and Boltzmann transport, 4 runs (10 atoms, 8 bands): from 4 s (50 irreducible k-points) to 10 s (660 irreducible k-points) on 4 vCPUs (Intel Xeon), summing to 25 s.", "Together these used 50 vCPU-minutes."]}}